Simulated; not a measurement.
{"formula": "Ta3V3Sn2", "space_group": "R32", "property": "magnetic ground state among collinear orders", "method": {"name": "r²SCAN", "program": "dft", "known_error": "On metals of V to Ni other than oxides and halides in our tests, it told rightly whether a magnet has a net moment or is an antiferromagnet in 82 of 96, made strong magnets' net moments 14% too large on average, and gave moments to 13 of 22 that have no magnetic order. Its competing phases and elements may have used any of our builds. Put on one zero, their energies agreed within 0.13 meV per atom in nine of ten, but about one magnetic run in fifty ended in another state."}, "notes": ["The moments are spins alone, and a site's is that within a sphere whose radius is about 0.4 of its atom's shortest bond.", "The values with spin–orbit coupling rest on a further run, with no atom moved and the spins started along c. All the others leave it out.", "Plain r²SCAN's moments in the antiferromagnetic metals that we tested were about right where the measured ones are large, but 1 to 2 μB too high where those are about 2 μB or less. Plain r²SCAN also gives moments, small or large, to many metals that have no magnetic order."], "caution": "Some of these results are doubtful; see the notes after them.", "structure": {"cell": {"a": 7.33, "c": 8.764}, "sites": [["Ta", "9d", 0.244, 0, 0], ["V", "9e", 0.7345, 0, 0.5], ["Sn", "6c", 0, 0, 0.2641]], "relaxed_in": "r²SCAN", "starting_structure": "a calculated one from the Open Quantum Materials Database"}, "values": {"magnetic_order": "antiferromagnetic", "kind_of_order_is_decided_in_this_method": false, "net_moment_μB_per_formula_unit": 0.0, "site_moments_μB": {"Ta": [0.04, -0.04, 0.0], "V": [0.86, -0.86, 0.63, -0.63]}, "with_spin_orbit": {"sizes_of_spin_moments_μB": {"V": {"from": 0.63, "to": 0.85}}}, "without_it_on_the_same_k_points": {"sizes_of_spin_moments_μB": {"V": {"from": 0.62, "to": 0.86}}}, "list_of_orders": [{"order": "the ground state's order (spins opposed in all of the V–V pairs at 3.04 Å and 2/3 at 3.38 Å)", "energy_meV_per_magnetic_atom": -0.9}, {"order": "spins opposed in all of the V–V pairs at 3.04 Å and none at 3.38 Å", "energy_meV_per_magnetic_atom": -0.6}, {"order": "parallel spins", "energy_meV_per_magnetic_atom": 0}, {"order": "spins opposed in none of the V–V pairs at 3.04 Å and all at 3.38 Å (0.7 μB on only 2/3 of the V)", "energy_meV_per_magnetic_atom": 8.2}]}, "ground_state": {"method": "r²SCAN", "program": "dft", "energy_above_hull_meV_per_atom": 49}, "notes_on_the_results": {"notes": ["By their coarse meshes of k-points, the list's energies can be several meV off.", "The magnetic order is undecided, since the lowest states are too close to rank with confidence. One of them has a net moment of 1.9 μB per formula unit, and the values are for another. Spins are opposed in all of the V–V pairs at 3.05 Å and in 2/3 at 3.37 Å. The spins form alternating (101) layers, 1.4 to 2.4 Å apart.", "This is the lowest state found from ten collinear starts. The list's distances and energies, per V, are from rougher runs with fewer k-points, on the structure relaxed from parallel spins. With the two compared states relaxed and with the full k-points, this state lies 1.9 meV per V below parallel spins. The list leaves out further states, from +8.3 up.", "In its magnetic order, a distortion strains the crystal by up to 0.3%, which is averaged out in the structure that is given."]}}